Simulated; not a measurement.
{"formula": "MnPtSn", "space_group": "F-43m", "property": "an error bar on a formation energy", "method": {"name": "BEEF-vdW's ensemble, starting from the crystal as relaxed in r²SCAN", "program": "VASP 6.6.1", "settings": {"compare": "elements"}, "run_in": "BEEF-vdW", "as_run": ["Energies in BEEF-vdW, by VASP. Each spread is one standard deviation over its ensemble of functionals, with the structures and densities held.", "The crystal was relaxed again in BEEF-vdW, from its ground state's magnetic order, and its volume grew by 3.9%."], "by_quantity": ["formation energy: BEEF-vdW, with its ensemble's spread"], "in_general": "The crystal, its elements and competing phases are relaxed in BEEF-vdW, a trained functional with an ensemble of variants (Wellendorff et al., 2012). Of our 124 nonmagnetic compounds, 65% had a measured enthalpy within one spread. BEEF-vdW's formation enthalpies were 0.18 eV per atom too shallow for insulators, 0.12 for carbides, nitrides and borides, and about right for intermetallics. The spread misses errors that all variants share, as in NiO. VASP gives the energies, their parts, forces and stresses, and ASE makes the ensemble's members from the parts. Our own scripts step the structures to their minima, take differences between phases, and work out the members' spread and shares."}, "notes": ["Energies in BEEF-vdW, by VASP. Each spread is one standard deviation over its ensemble of functionals, with the structures and densities held.", "It wasn't set against any competing phase.", "All the ensemble's functionals are GGAs, so its spread leaves out what a U or exact exchange would do to d or f electrons with moments. Our 124 test compounds had no moments."], "structure": {"cell": {"a": 6.206}, "sites": [["Mn", "4a", 0, 0, 0], ["Pt", "4c", 0.25, 0.25, 0.25], ["Sn", "4b", 0.5, 0.5, 0.5]], "relaxed_in": "r²SCAN", "starting_structure": "a measured one from the Crystallography Open Database"}, "values": {"formation_energy_in_BEEF-vdW_in_eV_per_atom": -0.35, "spread_of_the_formation_energy_over_BEEF-vdW's_ensemble_in_eV_per_atom": 0.18}, "notes_on_the_results": {"notes": ["The crystal was relaxed again in BEEF-vdW, from its ground state's magnetic order, and its volume grew by 3.9%.", "Formation energy: −0.350 eV per atom, with a spread of 0.180, from α-Mn (space group I-43m, taken as ferrimagnetic, unlike the real metal), fcc Pt (space group Fm-3m, ferromagnetic in BEEF-vdW, unlike the real metal) and grey Sn (space group Fd-3m)."], "on_the_method": {"uncertainty_of_the_calculation": {"formation energy": "0.18 eV per atom"}}}, "run_times": {"this_calculation": ["VASP, BEEF-vdW single point (3 atoms, 5×5×5 k-mesh, spin-polarised, light settings): 26 s on 16 vCPUs (AMD EPYC).", "The learned potential PET-OMat, finite-difference Hessian to precondition DFT's relaxation, 2 runs (3 atoms): 10 to 18 s each on 4 vCPUs (AMD EPYC).", "VASP, BEEF-vdW relaxation, 2 runs (3 atoms, spin-polarised, 3 steps): 97 s (7×7×7 k-mesh) and 4.1 min (12×12×12 k-mesh) on 16 vCPUs (AMD EPYC).", "VASP, BEEF-vdW single point with its error ensemble, 3 runs: from 28 s (1 atom, 19×19×19 k-mesh, spin-polarised) to 91 s (3 atoms, 12×12×12 k-mesh, spin-polarised) on 16 vCPUs, summing to 2.5 min.", "VASP, BEEF-vdW single point with its error ensemble (29 atoms, 6×6×6 k-mesh, spin-polarised): 30 min on 32 vCPUs (AMD EPYC).", "Together these used 18 vCPU-hours."]}}